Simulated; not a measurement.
{"series": "Permittivity and gap: rock-salt MgO with 2 M for Mg in 16 formula units, with its cations in a quasi-random order, stress-free", "what_changes": "M", "about": "These values are gathered from the members' own records, and the series may have further members that aren't given here. A pair of members is compared in the methods that have both. The methods disagree on it if two put it in opposite orders, each by more than any stated margin, and it's otherwise too close to tell if one is within that margin. Signs are counted likewise. A percentage is null where the mean size is within the margin. Agreement between methods doesn't show that they're right.", "quantities": [{"quantity": "1000 over the mean static permittivity", "methods_and_checks": ["DFT in VASP at 0 K, in small ordered cells, from structures that the learned potential PET-MAD proposed. Each functional has its own relaxations. Of the checks against measurements that bear on such cells, r²SCAN+rVV10 passed 2 and missed 1, as the members' records say. It missed the check of changes with doping and alloying. A doped cell is one arrangement in one shape of cell, either of which can decide the sign of a change. Measured films of about Mg₁₃Be₃O₁₆ have a permittivity of 18 (Lee and others), nearly twice MgO's, which this method misses: r²SCAN+rVV10 gives about 9.6, against MgO's 9.5."], "members": [{"member": "Ba", "note": "By formal charges, its ions' shifts give a polarisation in µC/cm² of 48.3 in r²SCAN+rVV10, 45.9 in PBEsol and 46.8 in the LDA. Its own record lists a doubt.", "r²SCAN+rVV10": 86.2, "PBEsol": 80.5, "LDA": 85.3}, {"member": "Be", "note": "By formal charges, its ions' shifts give a polarisation in µC/cm² of 19.7 in r²SCAN+rVV10, 19.2 in PBEsol and 18.8 in the LDA.", "r²SCAN+rVV10": 103.1, "PBEsol": 96.7, "LDA": 101.5}, {"member": "Ca", "r²SCAN+rVV10": 87.2, "PBEsol": 82.4, "LDA": 88.6}, {"member": "Cd", "r²SCAN+rVV10": 85.7, "PBEsol": 80.4, "LDA": 86.5}, {"member": "Sr", "r²SCAN+rVV10": 57.6, "PBEsol": 55.8, "LDA": 60.3}, {"member": "Zn", "r²SCAN+rVV10": 95.1, "PBEsol": 88.0, "LDA": 94.6}], "agreement": {"margin": 0.8, "all methods": {"on_each_member's_sign": {"agree": 6, "disagree": 0}, "on_each_pair's_order": {"agree": 14, "disagree": 0, "too_close_to_tell": 1}}, "PBEsol against r²SCAN+rVV10": {"on_each_member's_sign": {"agree": 6, "disagree": 0}, "on_each_pair's_order": {"agree": 14, "disagree": 0, "too_close_to_tell": 1}, "mean_difference": -5.18, "mean_absolute_difference_as_percent_of_the_mean_size": 6.0, "mean_absolute_difference_in_changes_between_members_as_percent_of_their_mean_size": 12.3}, "LDA against r²SCAN+rVV10": {"on_each_member's_sign": {"agree": 6, "disagree": 0}, "on_each_pair's_order": {"agree": 14, "disagree": 0, "too_close_to_tell": 1}, "mean_difference": 0.317, "mean_absolute_difference_as_percent_of_the_mean_size": 1.5, "mean_absolute_difference_in_changes_between_members_as_percent_of_their_mean_size": 11.6}}}, {"quantity": "the permittivity between fields of ±1 MV/cm along the most polarisable axis", "methods_and_checks": ["DFT in VASP at 0 K, in small ordered cells, from structures that the learned potential PET-MAD proposed. Each functional has its own relaxations. For such cells it has no check against measurements. A doped cell is one arrangement in one shape of cell, either of which can decide the sign of a change."], "members": [{"member": "Ba", "note": "Its own record lists a doubt.", "r²SCAN+rVV10": 12.4, "PBEsol": 13.3, "LDA": 12.6}, {"member": "Be", "r²SCAN+rVV10": 10.2, "PBEsol": 10.9, "LDA": 10.4}, {"member": "Ca", "r²SCAN+rVV10": 11.6, "PBEsol": 12.2, "LDA": 11.4}, {"member": "Cd", "r²SCAN+rVV10": 11.8, "PBEsol": 12.6, "LDA": 11.7}, {"member": "Sr", "r²SCAN+rVV10": 19.8, "PBEsol": 19.9, "LDA": 18.5}, {"member": "Zn", "r²SCAN+rVV10": 10.5, "PBEsol": 11.4, "LDA": 10.6}], "agreement": {"margin": 0.6, "all methods": {"on_each_member's_sign": {"agree": 6, "disagree": 0}, "on_each_pair's_order": {"agree": 12, "disagree": 0, "too_close_to_tell": 3}}, "PBEsol against r²SCAN+rVV10": {"on_each_member's_sign": {"agree": 6, "disagree": 0}, "on_each_pair's_order": {"agree": 12, "disagree": 0, "too_close_to_tell": 3}, "mean_difference": 0.667, "mean_absolute_difference_as_percent_of_the_mean_size": 5.2, "mean_absolute_difference_in_changes_between_members_as_percent_of_their_mean_size": 9.3}, "LDA against r²SCAN+rVV10": {"on_each_member's_sign": {"agree": 6, "disagree": 0}, "on_each_pair's_order": {"agree": 12, "disagree": 0, "too_close_to_tell": 3}, "mean_difference": -0.183, "mean_absolute_difference_as_percent_of_the_mean_size": 2.8, "mean_absolute_difference_in_changes_between_members_as_percent_of_their_mean_size": 16.5}}}, {"quantity": "the gap, in eV", "methods_and_checks": ["DFT in VASP at 0 K, in small ordered cells, from structures that the learned potential PET-MAD proposed. Each functional has its own relaxations, but for the hybrids and any G₀W₀, which are on the r²SCAN+rVV10 structures. Of the checks against measurements that bear on such cells, HSE06 passed 1 and missed none, as the members' records say. A doped cell is one arrangement in one shape of cell, either of which can decide the sign of a change."], "members": [{"member": "Ba", "note": "Its own record lists a doubt.", "r²SCAN+rVV10": 3.77, "PBEsol": 2.99, "LDA": 3.17, "HSE06": 4.68, "dielectric-dependent hybrid": 5.7}, {"member": "Be", "r²SCAN+rVV10": 5.5, "PBEsol": 4.46, "LDA": 4.85, "HSE06": 6.44, "dielectric-dependent hybrid": 7.84}, {"member": "Ca", "r²SCAN+rVV10": 5.4, "PBEsol": 4.39, "LDA": 4.75, "HSE06": 6.31, "dielectric-dependent hybrid": 7.58}, {"member": "Cd", "r²SCAN+rVV10": 4.17, "PBEsol": 3.3, "LDA": 3.57, "HSE06": 5.15, "dielectric-dependent hybrid": 6.26}, {"member": "Sr", "r²SCAN+rVV10": 4.91, "PBEsol": 3.95, "LDA": 4.26, "HSE06": 5.81, "dielectric-dependent hybrid": 6.99}, {"member": "Zn", "r²SCAN+rVV10": 4.82, "PBEsol": 3.85, "LDA": 4.2, "HSE06": 5.89, "dielectric-dependent hybrid": 7.14}], "agreement": {"margin": 0.02, "all methods": {"on_each_member's_sign": {"agree": 6, "disagree": 0}, "on_each_pair's_order": {"agree": 14, "disagree": 1}}, "PBEsol against r²SCAN+rVV10": {"on_each_member's_sign": {"agree": 6, "disagree": 0}, "on_each_pair's_order": {"agree": 15, "disagree": 0}, "mean_difference": -0.938, "mean_absolute_difference_as_percent_of_the_mean_size": 19.7, "mean_absolute_difference_in_changes_between_members_as_percent_of_their_mean_size": 13.9}, "LDA against r²SCAN+rVV10": {"on_each_member's_sign": {"agree": 6, "disagree": 0}, "on_each_pair's_order": {"agree": 15, "disagree": 0}, "mean_difference": -0.628, "mean_absolute_difference_as_percent_of_the_mean_size": 13.2, "mean_absolute_difference_in_changes_between_members_as_percent_of_their_mean_size": 3.5}, "HSE06 against r²SCAN+rVV10": {"on_each_member's_sign": {"agree": 6, "disagree": 0}, "on_each_pair's_order": {"agree": 14, "disagree": 1}, "mean_difference": 0.952, "mean_absolute_difference_as_percent_of_the_mean_size": 20.0, "mean_absolute_difference_in_changes_between_members_as_percent_of_their_mean_size": 8.8}, "dielectric-dependent hybrid against r²SCAN+rVV10": {"on_each_member's_sign": {"agree": 6, "disagree": 0}, "on_each_pair's_order": {"agree": 14, "disagree": 1}, "mean_difference": 2.16, "mean_absolute_difference_as_percent_of_the_mean_size": 45.3, "mean_absolute_difference_in_changes_between_members_as_percent_of_their_mean_size": 23.0}}}]}